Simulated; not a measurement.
{"formula": "Nb4BBi2", "space_group": "I4/m", "property": "optical response and colour of a metal", "method": {"name": "r²SCAN", "program": "dft", "known_error": "In our tests on 21 metals, its reflectance near 633 nm missed the measured one by 4 percentage points in the median, but by 19 to 28 in copper, TiN and AuAl₂, and in an earlier test by 38 in VN."}, "notes": ["The spectrum is that of independent particles, without local fields or spin–orbit coupling. The free electrons' damping isn't calculated, but taken as 0.1 eV. The transitions between bands are smeared by 0.1 eV, and their lifetimes, which would smooth peaks and dips, are left out.", "A reflectance is a flat surface's at normal incidence, and the colour is that of its mirror reflection in daylight. They and ε are means over polarisations. The film is free-standing and has that mean ε, and the sunlight is AM1.5G. The sphere is far smaller than the wavelength, and a value for a range is a mean over photon energy.", "The lowest plasmon is taken as the first energy at which ε₁ rises through zero with an ε₂ under 2, or under 5 if that zero is sharp. The strongest peak of energy loss can lie far higher. Over 8 eV ε₁ often grazes zero, so the plasmon can be many eV wide, and another zero could have counted. Its energy hasn't been tested against measurement."], "structure": {"cell": {"a": 10.593, "c": 4.777}, "sites": [["Nb", "8h", 0.0772, 0.1827, 0], ["Nb", "8h", 0.3136, 0.4211, 0], ["B", "4e", 0, 0, 0.2749], ["Bi", "8h", 0.1385, 0.6378, 0]], "relaxed_in": "r²SCAN", "starting_structure": "a guess, made by putting other elements into another crystal's structure, and relaxing or resizing it with learned potentials"}, "values": {"unscreened_plasma_energy_of_free_electrons_eV": 2.74, "least_unscreened_plasma_energy_over_polarisations_eV": 2.53, "polarisation_of_plasmon_and_onset": "along c", "lowest_plasmon_eV": 19.24, "interband_onset_eV": null, "reflectance_percent": {"450 nm": 51, "550 nm": 54, "633 nm": 57, "650 nm": 57}, "permittivity_at_633_nm": {"ε1": 5.7, "ε2": 29}, "interband_ε2": {"0.5 eV": 57, "0.75 eV": 44, "1 eV": 30, "1.25 eV": 26, "1.5 eV": 24, "2 eV": 28, "3 eV": 17, "5 eV": 13}, "colour_CIELAB": {"L*": 78, "a*": 2, "b*": 3, "C*": 4}, "sunlight_absorbed_by_an_opaque_piece_percent": 45, "daylight_through_a_10_nm_film_percent": 19, "width_of_hyperbolic_range_eV": 0.0, "absorption_of_a_small_sphere_in_water_um2_per_um3": {"400 to 700 nm": 11, "700 to 1350 nm": 4.1}, "mean_interband_ε2_from_800_to_2500_nm": 34}, "ground_state": {"method": "r²SCAN", "program": "dft", "energy_above_hull_meV_per_atom": 10, "magnetic_order": "none"}, "notes_on_the_results": {"notes": ["The free electrons' plasma energy is 2.74 eV (2.5 across c and 3.1 along c). The plasmon is given for light polarised along c, where the crystal conducts best. That polarisation's ε₁ first rises through zero at 0.72 eV, but with an ε₂ of 41 that is too damped to count as a plasmon. The lowest zero that is sharp, or has little loss, is the plasmon at 19.24 eV.", "Up to 8 eV, the mean ε₂ of the transitions between bands has a local peak of 31 at 1.9 eV. For light polarised along c, the ε₂ of the transitions between bands is already over 1 at 0.3 eV, the lowest energy that is looked at, so no onset is given. A clear window, in which it stays under 1 just above the plasmon, is looked for only where the plasmon lies under 5 eV.", "The absorption of a small sphere of it in water has no strong, clear peak between 0.5 and 5 eV, but rises to 42 μm² per μm³ by 5 eV. The sphere's plasmon needs ε₁ near −3.5 and a small ε₂.", "From 0.32 eV to 0.72 eV, ε₁ is negative for one polarisation and positive for another, and that is the widest of several such stretches. But to count as hyperbolic it has to be larger in size than ε₂ in both, and no such range is 0.05 eV wide. Within that stretch it comes nearest at 0.40 eV, where ε is 17 + 59i across c and −24 + 84i along c."]}, "run_times": {"this_property": ["r²SCAN single point with independent-particle optics (14 atoms, 320 k-points, 80-point k-mesh for the optics, 205 bands, k·p interpolation between the k-points): 41 s on 16 vCPUs (AMD EPYC)."]}}